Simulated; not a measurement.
{"formula": "La2Hf2O7", "space_group": "Cmc2_1", "property": "elastic stiffness", "method": {"name": "r²SCAN, from the stresses under strains of about 1% with the atoms relaxed, at 0 K", "program": "dft", "known_error": "In our tests of r²SCAN on semiconductors and insulators without moments, the bulk modulus was typically 6% from the measured one (167 crystals), and the shear modulus 4%, mostly too high (57)."}, "notes": ["The constants are the independent ones, in Voigt's notation, with x along a and y in the plane of a and b.", "The first three moduli are a polycrystal's, as Hill's means of Reuss's and Voigt's bounds, and they give the sound speeds and the Debye temperature. The hydrostatic bulk modulus is a single crystal's, in the limit of zero pressure. The minimum conductivity is Cahill's estimate of what vibrations alone would carry in the same solid fully disordered, at high temperature, and isn't the crystal's.", "An elastically stable crystal can still have unstable vibrations.", "The values leave out spin–orbit coupling.", "The remaining notes are on the crystal's structure and ground state.", "The gap in r²SCAN is typically 20 to 30% too narrow, by our tests."], "values": {"bulk_modulus_GPa": 116, "shear_modulus_GPa": 61.0, "young_modulus_GPa": 156, "poisson_ratio": 0.28, "elastically_stable": true, "elastic_constants_GPa": {"C11": 341, "C12": 72.3, "C13": 102, "C22": 142, "C23": 49.7, "C33": 203, "C44": 23.4, "C55": 93.2, "C66": 77.8}, "density_g_per_cm3": 7.74, "hydrostatic_bulk_modulus_GPa": 105, "bulk_modulus_bounds_GPa": [105, 126], "shear_modulus_bounds_GPa": [52.2, 69.7], "universal_anisotropy_index": 1.9, "bulk_over_shear_modulus": 1.9, "young_moduli_along_x_y_z_GPa": [273, 122, 166], "linear_compressibilities_along_x_y_z_per_TPa": [0.82, 5.52, 3.16], "longitudinal_sound_speed_km_per_s": 5.04, "transverse_sound_speed_km_per_s": 2.81, "mean_sound_speed_km_per_s": 3.13, "debye_temperature_K": 381, "minimum_lattice_thermal_conductivity_W_per_m_K": 0.99}, "measured": ["Measured on La2Hf2O7 (pyrochlore, Fd-3m): density 7.84 g/cm³."], "structure": {"cell": {"a": 4.076, "b": 27.328, "c": 5.754}, "sites": [["La", "4a", 0, 0.0572, 0], ["La", "4a", 0, 0.215, 0.4316], ["Hf", "4a", 0, 0.3418, 0.4513], ["Hf", "4a", 0, 0.446, 0.9676], ["O", "4a", 0, 0.0426, 0.4453], ["O", "4a", 0, 0.1495, 0.9508], ["O", "4a", 0, 0.2842, 0.6791], ["O", "4a", 0, 0.2911, 0.1886], ["O", "4a", 0, 0.39, 0.7403], ["O", "4a", 0, 0.4104, 0.2729], ["O", "4a", 0, 0.4866, 0.6432]], "relaxed_in": "r²SCAN", "starting_structure": "a guess, made by putting other elements into another crystal's structure, and relaxing or resizing it with learned potentials"}, "ground_state": {"method": "r²SCAN", "program": "dft", "energy_above_hull_meV_per_atom": 64, "magnetic_order": "none"}, "notes_on_the_results": {"notes": ["The remaining notes are on the crystal's structure and ground state.", "The crystal lies 64 meV per atom above another structure of this formula, one from the Materials Project in space group Fd-3m."]}, "run_times": {"this_property": ["r²SCAN relaxation in a fixed cell for the elastic constants, 7 runs (22 atoms, 80 k-points): from 16 s (1 step) to 83 s (8 steps) on 16 vCPUs (AMD EPYC), summing to 7.8 min."]}}